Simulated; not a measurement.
{"formula": "Eu2Co3O8", "space_group": "C2/m", "property": "effective masses", "method": {"name": "r²SCAN+U without spin–orbit coupling or phonons, as the bare bands' conductivity masses, averaged over each edge's carriers at 300 K", "program": "The DFT code and BoltzTraP2 26.3.1"}, "notes": ["A carrier's mass is the harmonic mean over directions.", "The distance to the next band is the least at one k-point, among the states within 0.1 eV of the edge.", "Spin–orbit coupling on its heavy atoms can change the masses markedly.", "The moments are held in their order, which a real crystal may have lost at 300 K. Another order, even of nearly the same energy, can halve or double a heavy mass.", "Values are capped at 50 mₑ. A heavier mass is only rough, and the interpolation's noise can make it far too light.", "These masses can depend strongly on the U, and with the same U two codes differed by a quarter in one of our tests. Real carriers in such a crystal may hop as small polarons, which are left out.", "The remaining notes are on the crystal's structure and ground state.", "r²SCAN puts Eu's filled 4f levels too high, which narrows the gap of a compound of divalent Eu or closes it, and its volume can be 5% too small. It also binds trivalent Eu too weakly, by about 0.6 eV for each Eu atom beyond its usual error, in our test against measurement.", "Beside the open 4f shell of trivalent Ce, Eu or Yb, the gap in r²SCAN+U usually opens at the 4f levels, and was 4 to 8 times too narrow in our tests on five oxides.", "r²SCAN+U can choose the wrong magnetic order, or give one to a crystal that really has none."], "caution": "Some of these results are doubtful; see the notes after them.", "structure": {"cell": {"a": 10.901, "b": 5.83, "c": 4.959, "beta": 109.71}, "sites": [["Eu", "4i", 0.2788, 0, 0.8167], ["Co", "2a", 0, 0, 0], ["Co", "4h", 0, 0.2512, 0.5], ["O", "4i", 0.0956, 0, 0.4024], ["O", "4i", 0.3954, 0, 0.5389], ["O", "8j", 0.1011, 0.2192, 0.898]], "relaxed_in": "r²SCAN+U (U = 2.3 eV on Co)", "starting_structure": "a guess, made by putting other elements into another crystal's structure, and relaxing or resizing it with learned potentials"}, "values": {"electron_mass_mₑ": 43, "electron_masses_by_direction_mₑ": {"along b": 33, "at 30° from [101]": 35, "at 13° from [10−1]": "over 50"}, "electron_density_of_states_mass_mₑ": 18, "effective_density_of_conduction_states_at_300_K_per_cm3": 1.9e+21, "distance_to_the_next_conduction_band_of_its_spin_eV": 0.0, "hole_mass_mₑ": "over 50", "hole_masses_by_direction_mₑ": {"at 23° from the normal to the ab plane": 34, "along b": "over 50", "at 3° from [10−1]": "over 50"}, "hole_density_of_states_mass_mₑ": 30, "effective_density_of_valence_states_at_300_K_per_cm3": 4.2e+21, "distance_to_the_next_valence_band_of_its_spin_eV": 0.0}, "ground_state": {"method": "r²SCAN+U", "program": "dft", "energy_above_hull_meV_per_atom": 70, "magnetic_order": "antiferromagnetic", "kind_of_order_is_decided_in_this_method": false}, "notes_on_the_results": {"notes": ["Electrons: 33.2 mₑ along b, 34.8 at 30° from [101] and 98 at 13° from [10−1], with a harmonic mean of 43.4. Their density-of-states mass, with all bands and valleys, is 17.7 mₑ. At the edge's own wavevector, the next band of its spin lies 0.13 eV higher. Among the states within 0.1 eV of the edge, that vertical distance falls to zero.", "Holes: 34.4 mₑ at 23° from the normal to the ab plane, 87 along b and 120 at 3° from [10−1], with a harmonic mean of 61. Their density-of-states mass, with all bands and valleys, is 30.5 mₑ. At the edge's own wavevector, the next band of its spin lies 0.12 eV lower. Among the states within 0.1 eV of the edge, that vertical distance falls to zero.", "The gap of these bands, 0.57 eV, is well under HSE06's, 2.22, but HSE06 can overstate the gaps of such compounds, so either may be the nearer.", "The real crystal may be a metal, without these band edges.", "The magnetic cell is twice as large as the crystal's primitive cell. That folds the bands, so the next band can be the same one, brought from another wavevector.", "The remaining notes are on the crystal's structure and ground state.", "Its Eu has a moment of about 6 μB, which marks it as trivalent, or nearly so. The real trivalent ion has no moment in its ground state, since its orbital moment, which is left out here, cancels its spin. r²SCAN+U also puts its one empty majority-spin 4f level at or just above the Fermi level, which closes any real gap or makes it far too narrow.", "The magnetic order is undecided, since the lowest states are too close to rank with confidence.", "The gap depends on the order: in r²SCAN+U and on the same k-points, another state, with a net moment of 13.0 μB per formula unit, has a gap that is 0.22 eV narrower."], "on_the_method": {"known_error": "We have no test on magnets or on bands as narrow as its electrons' and holes', whose masses depend strongly on the functional and the U, and whose real carriers often hop as small polarons."}}, "run_times": {"this_property": ["r²SCAN+U single point with band energies, 5 runs (26 atoms, 162 k-points, spin-polarised): from 45 s (bands at 57 k-points) to 4.8 min (bands at 320 k-points) on 16 vCPUs, summing to 10 min.", "BoltzTraP2, band interpolation and Boltzmann transport (26 atoms, 28 bands, 152 irreducible k-points): 7 s on 4 vCPUs (AMD EPYC).", "Together these used 2.7 vCPU-hours."]}}